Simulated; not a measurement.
{"film": "amorphous In–Zn oxide (In:Zn = 1:3)", "defect": "a doubly ionised oxygen vacancy", "series": "Oxygen vacancies in whole cells of amorphous In–Ga–Zn oxides, from film to film", "method": "Plane-wave PAW DFT in our DFT code, at the one k-point (¼, ¼, ¼) and at the film's own fixed lattice. r²SCAN found the structures, with the middle of a smooth cutoff at 330 eV in the searches and then at 540 eV. HSE06, DD-PBE0 and HISS are single points at those structures, at 510 eV. DD-PBE0 has 1/ε∞ = 0.252 of exact exchange, by the film's calculated ε∞, and HISS is a double range-separated hybrid. An even number of electrons was relaxed without spin, and then tested for a lower magnetic state in r²SCAN, but not in the hybrids. \"HSE06, relaxed\" has each structure converged again in HSE06. The search alone was at the k-point (½, ½, ½). A site is named by the metals about its O in the perfect film. A vacancy's site is the O's place that is left over when all O are matched to those by the least movement. The vacancy was relaxed at every O, and again with each near O halfway into it. Further starts came from a learned potential, which relaxed nine hard shakes at every O, and annealed the 16 lowest sites for 16 ps at up to 900 K. The neutral vacancy was relaxed at every O and about the lowest ionised forms, with metals drawn together, but had no anneal of its own, which may raise the level. A neutral form counts only if it keeps its electrons, though one that gives them to the conduction band may lie lower. A minimum or a hop wasn't kept if its atoms that move over 0.5 Å (16 or more, for a neutral form) form a chain across the cell, and so join their own images. A glass can relax for good when it's disturbed. So at low or limiting minima the defect was undone and the film relaxed, and any gain of over 0.05 eV was added back there, and at each minimum that is nearer to that film than to the first. That test can miss a gain, so a low site may still owe some of its depth to one. It can also find a gain that a form hadn't taken, which puts that form too high. A vacancy's O was put back in its own place and in other holes, 24 of them for the lowest sites. A minimum's chain across the cell was counted from the first film. But once the search had ended, up to two refused minima of charge +2 were tested further, if they lay over 0.05 eV under the lowest and had no chain as counted from a film that had relaxed for good. Each was kept if it stayed that low after more tests for a gain, and also after allowing for its change against plain vacancies in a cell four times as large. A gain that those tests found was also added back at any kept minimum that is nearer to its film than to every earlier one. The table's energies are r²SCAN single points at 540 eV on the search's structures. An O's lowest minimum may also be one that the search for hops came upon, and the low sites were searched hardest. The cell's lowest were relaxed again at 540 eV. A linear fit of ours, of the hybrids' energies to interatomic distances, then picked any further minima of charge +2 that a hybrid might put under the lowest, and up to three of those were converged too. One was passed over if it lay in another relaxed film, or if its own or a neighbour's undoing showed a gain in r²SCAN, or by that fit one of over half its depth in a hybrid. No value is the fit's. A formation energy has the Fermi level at the same method's conduction edge, with the atoms at rest, counts O from ½O₂ and H from ½H₂, and has Kumagai and Oba's correction for a charge's images, as the mean over the cell's converged structures at that charge. The level is the Fermi level at which the lowest forms that were found at the two charges tie, wherever they lie in the cell. It's counted from that edge, so one in the gap is negative. Lengths, charges and harmonic wavenumbers are r²SCAN's. In, Ga and Zn count as bonded to O within 2.65, 2.35 and 2.5 Å, and to H within 2.45, 2.2 and 2.25. A bond to O is broken or made if it passes that by 0.15 Å on both sides.", "film's_making": "The film is modelled by 7 cubic, periodic and stoichiometric cells of 153 atoms, with no surface and no hydrogen of their own. A learned potential cooled each from a melt, at 30 K/ps from 1,900 to 700 K, at no pressure. Most compositions were cooled more slowly, but those like this one then tend to crystallise. 3 more of this film's cells were dropped for beginning to crystallise. r²SCAN relaxed the cells to zero pressure, though a cube keeps a shear stress of about 1 GPa, and aged them: it put a vacancy (neutral, and +2) or a proton at each O, or a hydride beside each metal atom, relaxed, undid that and relaxed again, and kept any form that was over 0.04 eV lower with no O–O or metal–metal bond. A wider search can still find lower ones. A sputtered or ALD film isn't made so, and its structure may differ.", "known_errors": "In six cells of different compositions, r²SCAN's search for the ionised vacancy went on with more starts at every O, about 65% more hops and a longer anneal at 1,000 K, which lowered the lowest site in two, by 0.05 and 0.15 eV (2 and 10% of the long-range barrier). None of those cells was of lowered density. A minimum that is nearer to several relaxed films than to the first takes the greatest of their gains, which may be too much. At the search's own sites every method takes r²SCAN's gain, which the lowest has in about a third of the cells. Some of a site's depth in a hybrid may be a gain of the film's that r²SCAN lacks. The remaining tests were of defects at single sites in such films. Forms in five compositions were relaxed again in cells eight times as large, in r²SCAN at the lower cutoff and with no new search. Some bare vacancies then gave their electrons to the band, and fell by 0.4 to 1.5 eV (30% of r²SCAN's gap or more), so the small cell can hold forms that a film wouldn't. They were all three neutral ones whose filled level lay within 0.3 eV of the conduction edge, three of 13 from there to 0.7, and seven of nine at +1 within 0.6, but none of 13 deeper forms. With electrons kept at the defect, 39 levels moved by 0.05 eV (root mean square; 4% of that gap), and 81 formation energies by 0.06, but 20 others, in which more than five atoms move over 0.5 Å, by 0.18 (15%). At the same structures, 16 r²SCAN levels differed in VASP by 0.04 eV, and 40 formation energies by 0.07 (root mean squares; 3 and 5% of the gap). From each method's conduction edge, 29 levels lay on average 0.57 eV higher in r²SCAN than in the RPA with G₀W₀'s edge, and 0.40 higher in HSE06 (19 and 14% of G₀W₀'s gap). DD-PBE0's and HISS's differed from the RPA's by 2 and 5% of it (root mean squares), though their gaps are 17% wider.", "lab_check": "We found no measured thermodynamic level or formation energy of this defect in an amorphous film, so those and their trends with composition are unchecked. In crystalline ZnO, each method makes the vacancy deep, with no stable +1 charge, as is observed. Its filled level's depth there was 32% (1.0 eV) less than its absorption peak's energy in HSE06, which misses our bar of 0.8 eV, and 9 to 11% less in DD-PBE0 and HISS. With no bar set, 53 neutral vacancies' filled levels in amorphous InGaZnO₄ were compared with the mean optical depths of states in two sorts of transistor, which were put down to vacancies only by comparison with DFT. On average HSE06's were 17 and 31% too shallow, DD-PBE0's 36 and 13% too deep, and HISS's within 15%. HSE06's gap of amorphous InGaZnO₄ is 21% under measured ones, and DD-PBE0's and HISS's are 8 to 9% over.", "cell": {"name": "cell 4", "atoms": "In18 Zn54 O81", "side_Å": 12.36, "film's_density_g/cm³": 6.03, "defects_per_cm³": "5e+20"}, "table_in_r²SCAN": {"columns": "the O that was taken out and its metals; after a plain relaxation, the O whose place is vacant, the furthest move of an atom in Å and the energy; and the energy of the lowest minimum that was found with the first O's place vacant. Energies are in eV, over the table's lowest.", "rows": ["72 InZn3 72 1.4 0.20 0.20", "73 InZn3 73 0.5 2.10 0.98", "74 Zn4 74 0.4 1.81 1.81", "75 InZn3 75 1.6 1.79 1.79", "76 In3Zn 76 0.9 1.99 1.25", "77 InZn3 77 0.6 1.51 1.17", "78 InZn3 78 1.0 1.80 1.67", "79 InZn3 90 1.7 0.80 0.43", "80 In2Zn2 80 0.6 0.95 0.93", "81 InZn3 81 0.7 1.28 0.92", "82 In2Zn 82 1.0 1.49 1.49", "83 In2Zn2 83 0.8 1.60 1.50", "84 InZn3 84 1.4 1.17 1.17", "85 In2Zn2 85 0.9 2.02 1.95", "86 InZn3 131 2.2 0.98 0.97", "87 InZn3 87 1.1 1.43 1.25", "88 InZn3 88 1.6 1.32 1.28", "89 InZn3 89 0.6 1.93 1.92", "90 InZn3 90 0.5 1.01 0.56", "91 In2Zn2 91 0.8 1.13 1.07", "92 Zn3 92 1.2 0.97 0.96", "93 InZn3 93 0.4 1.37 1.26", "94 In2Zn2 94 0.6 2.42 2.38", "95 InZn3 95 1.4 0.91 0.91", "96 InZn3 96 0.7 0.16 0.06", "97 InZn3 97 0.6 0.78 0.68", "98 InZn4 98 0.8 1.35 1.25", "99 InZn3 99 1.1 1.68 1.68", "100 InZn3 96 2.5 0.16 1.59", "101 In2Zn2 101 1.3 2.00 2.00", "102 InZn3 102 1.1 1.77 1.39", "103 In2Zn 103 0.7 1.11 1.11", "104 Zn4 104 1.3 1.57 1.57", "105 In2Zn2 105 1.2 1.31 1.31", "106 Zn3 106 0.8 1.44 0.71", "107 InZn3 107 0.6 1.42 1.42", "108 In2Zn2 72 1.9 0.20 0.87", "109 In2Zn2 109 0.9 1.50 1.31", "110 InZn3 142 2.1 1.16 none", "111 In3Zn 96 2.8 0.17 1.13", "112 In3Zn 112 0.5 1.34 1.22", "113 InZn3 113 1.2 1.02 0.86", "114 InZn3 114 1.4 1.45 1.45", "115 Zn4 79 1.6 0.77 0.78", "116 InZn3 116 1.2 1.88 1.75", "117 InZn3 117 0.9 0.95 0.60", "118 InZn3 118 1.1 1.54 1.48", "119 Zn4 138 1.6 0.52 0.69", "120 In2Zn2 120 0.8 2.19 2.19", "121 In3Zn2 127 2.4 0.62 1.70", "122 In2Zn2 122 0.8 0.77 0.77", "123 InZn4 123 0.7 2.10 2.10", "124 In2Zn2 105 1.9 1.41 1.52", "125 InZn3 125 1.1 0.83 0.50", "126 In2Zn2 126 0.9 1.41 1.41", "127 InZn3 127 0.8 0.18 0.18", "128 InZn3 128 0.5 2.71 2.71", "129 Zn4 129 0.6 1.36 1.18", "130 Zn4 130 0.6 0.84 0.53", "131 Zn4 131 0.6 0.73 0.54", "132 In2Zn2 132 0.6 1.83 1.83", "133 InZn2 133 0.4 1.87 1.49", "134 InZn2 134 0.9 1.43 1.42", "135 InZn3 135 1.0 1.34 0.77", "136 Zn4 136 0.5 1.63 1.41", "137 InZn3 137 0.5 1.09 0.80", "138 Zn4 138 0.8 1.50 0.52", "139 Zn4 139 1.1 2.04 2.04", "140 InZn3 140 1.5 1.66 1.47", "141 In3Zn 141 0.7 2.62 2.62", "142 In3Zn 142 1.1 1.16 0.95", "143 Zn4 119 1.9 0.72 0.86", "144 Zn4 144 1.2 2.19 2.19", "145 InZn4 145 0.7 2.09 1.64", "146 In3Zn 146 0.7 1.66 1.59", "147 In3Zn 147 0.6 1.22 1.22", "148 Zn4 148 0.8 2.32 2.25", "149 InZn3 149 1.1 0.24 0.00", "150 In2Zn2 150 1.1 1.02 1.02", "151 Zn4 151 1.1 0.67 0.67", "152 In2Zn2 152 0.6 2.02 1.59"], "after_a_plain_relaxation": {"mean_eV": 1.34, "standard_deviation_eV": 0.59, "mean_by_metals_eV": {"InZn3": "1.22 at 34 sites", "Zn4": "1.33 at 14 sites", "In3Zn": "1.45 at 7 sites", "In2Zn2": "1.49 at 16 sites", "InZn4": "1.84 at 3 sites"}}}, "cell's_gap_eV": {"r²SCAN": 1.01, "HSE06": 2.14, "DD-PBE0": 2.85, "HISS": 3.04, "HSE06, relaxed": 2.18}, "lowest_at_charge_+2": [{"site": "O 149 (InZn3)", "its_metals_in_the_perfect_film_(and_how_many_O_each_has)": "Zn at 1.95 Å (5 O), Zn at 2.02 Å (4 O), Zn at 2.11 Å (5 O), In at 2.15 Å (5 O)", "film's_change": {"furthest_move": "O by 1.37 Å", "move_over_0.5_Å": "12 O, 9 Zn and 1 In", "bonds_broken": "2 In–O and 13 Zn–O", "bonds_made": "3 In–O and 14 Zn–O"}, "atoms_within_3.5_Å_xyz": "Zn -0.19 -0.37 -1.49; O -1.70 0.04 -0.14; O 0.75 -1.89 -0.19; In -0.92 0.57 1.79; O 1.15 0.56 2.03; Zn -0.18 2.63 -0.46; O -0.32 1.64 -2.26; O 1.81 -0.18 -2.15; Zn 2.63 0.89 0.82; O 1.86 2.36 -0.27; Zn -2.41 -1.84 0.23; Zn 2.54 -1.51 -0.98; O -1.14 2.68 1.23; Zn 1.74 1.73 -2.16; Zn -0.46 -3.25 -0.73; O -1.98 -1.14 2.57", "formation_energy_eV": {"r²SCAN": 1.8, "HSE06": 2.14, "DD-PBE0": 2.78, "HISS": 3.28, "HSE06, relaxed": 2.19}}, {"site": "O 149 (InZn3)", "its_metals_in_the_perfect_film_(and_how_many_O_each_has)": "Zn at 1.95 Å (5 O), Zn at 2.02 Å (4 O), Zn at 2.11 Å (5 O), In at 2.15 Å (5 O)", "film's_change": {"furthest_move": "O by 1.41 Å", "move_over_0.5_Å": "8 O and 6 Zn", "bonds_broken": "2 In–O and 8 Zn–O", "bonds_made": "4 In–O and 9 Zn–O"}, "atoms_within_3.5_Å_xyz": "Zn -0.12 -0.51 -1.47; O -1.56 0.25 -0.20; In -0.85 0.56 1.85; O 0.78 -1.97 -0.20; O 1.21 0.47 2.03; Zn -1.13 2.29 -0.60; O 1.81 -0.10 -2.05; Zn 2.70 0.76 0.81; Zn -2.36 -1.75 0.31; O -0.36 1.76 -2.36; Zn 1.59 1.84 -1.92; Zn 2.55 -1.56 -1.01; O 2.07 2.38 -0.10; O -1.24 2.62 1.34; O -2.04 -1.15 2.31; Zn -0.48 -3.37 -0.59; O -0.93 -0.89 -3.23", "formation_energy_eV": {"r²SCAN": 1.85, "HSE06": 2.18, "DD-PBE0": 2.83, "HISS": 3.32, "HSE06, relaxed": 2.23}}, {"site": "O 96 (InZn3)", "its_metals_in_the_perfect_film_(and_how_many_O_each_has)": "Zn at 1.99 Å (5 O), Zn at 2.04 Å (4 O), Zn at 2.08 Å (4 O), In at 2.19 Å (6 O)", "film's_change": {"furthest_move": "Zn by 1.02 Å", "move_over_0.5_Å": "4 Zn and 2 O", "bonds_broken": "5 Zn–O", "bonds_made": "1 In–O and 5 Zn–O"}, "atoms_within_3.5_Å_xyz": "O 0.86 1.17 -1.17; Zn 0.91 -0.57 -2.01; In -1.18 1.92 -0.56; O -1.61 1.29 1.50; Zn 1.63 -1.33 1.49; Zn 1.85 1.93 0.54; O -0.28 -2.19 -1.60; Zn -1.46 -0.59 2.24; O -2.27 0.41 -1.71; O 2.71 0.23 1.12; O 0.19 -1.61 2.63; O -2.48 -1.69 0.98; In -2.39 -1.77 -1.26; O 0.32 3.26 0.33", "formation_energy_eV": {"r²SCAN": 1.86, "HSE06": 2.07, "DD-PBE0": 2.71, "HISS": 3.1, "HSE06, relaxed": 2.11}}, {"site": "O 96 (InZn3)", "its_metals_in_the_perfect_film_(and_how_many_O_each_has)": "Zn at 1.99 Å (5 O), Zn at 2.04 Å (4 O), Zn at 2.08 Å (4 O), In at 2.19 Å (6 O)", "film's_change": {"furthest_move": "Zn by 1.01 Å", "move_over_0.5_Å": "4 Zn and 3 O", "bonds_broken": "5 Zn–O", "bonds_made": "1 In–O and 7 Zn–O"}, "atoms_within_3.5_Å_xyz": "O 0.88 1.17 -1.25; Zn 0.92 -0.60 -2.04; In -1.17 1.95 -0.59; O -1.61 1.33 1.49; Zn 1.87 1.85 0.41; Zn -1.48 -0.54 2.17; O -0.29 -2.18 -1.65; O 2.60 0.20 1.20; O -2.26 0.43 -1.75; Zn 1.79 -1.53 1.74; O 0.10 -1.54 2.62; O -2.51 -1.66 0.93; In -2.41 -1.75 -1.30; O 0.32 3.22 0.35", "formation_energy_eV": {"r²SCAN": 1.86, "HSE06": 2.05, "DD-PBE0": 2.69, "HISS": 3.13, "HSE06, relaxed": 2.09}}], "lowest_at_charge_0,_from_201_starts": [{"site": "O 79 (InZn3)", "trapped_electrons": {"of_the_highest_filled_level": "In with 3 O has 19% (and gains 0.70 e), Zn with 3 O has 14% (and gains 0.36 e)", "closest_of_those_metals": "In–Zn at 2.67 Å, against 3.59 in the perfect film"}, "film's_change": {"furthest_move": "Zn by 0.56 Å", "move_over_0.5_Å": "1 Zn", "bonds_made": "1 Zn–O"}, "atoms_within_3.5_Å_xyz": "Zn -0.11 1.14 0.99; In -1.22 -1.11 0.10; Zn 1.19 0.63 -1.47; O 1.85 0.88 0.61; Zn 1.80 -0.99 1.20; O -1.10 -1.62 -1.97; O -0.24 1.58 -2.31; O 1.74 -2.17 -0.41; O -0.65 3.01 0.57; O -0.09 1.05 3.01; Zn -1.20 0.06 -2.95; Zn 0.84 -2.23 -2.18; O -0.79 -3.16 0.58; Zn -1.12 2.93 -1.37; O 1.46 -0.64 -3.05", "formation_energy_eV": {"r²SCAN": 2.79, "HSE06": 2.56, "DD-PBE0": 2.58, "HISS": 3.03, "HSE06, relaxed": 2.56}}, {"site": "O 92 (Zn3)", "trapped_electrons": {"of_the_highest_filled_level": "Zn with 3 O has 14% (and gains 0.41 e), Zn with 3 O has 13% (and gains 0.44 e), Zn with 3 O has 10% (and gains 0.32 e)", "closest_of_those_metals": "Zn–Zn at 2.48 Å, against 3.04 in the perfect film"}, "film's_change": {"furthest_move": "Zn by 0.36 Å"}, "atoms_within_3.5_Å_xyz": "Zn -0.73 -0.60 -1.27; Zn -0.62 1.48 0.16; Zn 1.56 0.36 -0.25; O 2.10 -1.39 -0.88; O 2.09 0.03 1.75; O -0.49 -2.61 -0.92; O -2.41 1.30 0.96; In 1.10 -2.76 0.44; O -2.80 -0.84 -0.94; O 0.33 2.79 1.24; Zn 1.18 1.62 2.60; O 2.38 1.97 -1.11; O -1.57 2.62 -1.27; O -2.00 -1.99 1.81; Zn -2.23 -2.57 -0.03; O -0.84 -1.01 -3.20; Zn -2.96 -0.33 1.80", "formation_energy_eV": {"r²SCAN": 2.83, "HSE06": 2.68, "DD-PBE0": 2.69, "HISS": 3.12, "HSE06, relaxed": 2.67}}], "level_(+2/0)_from_the_conduction_edge_eV": {"r²SCAN": 0.49, "HSE06": 0.26, "DD-PBE0": -0.06, "HISS": -0.04, "HSE06, relaxed": 0.23}, "methods_agree_on_its_sign": false, "notes": ["The defect was undone at 61 minima of charge +2, and the film gained under 0.05 eV at each."], "run_times": ["rough r²SCAN relaxations of a search, in our DFT code, 11 runs (152 atoms): 32 to 424 s each on 8 vCPUs (AMD EPYC).", "rough r²SCAN relaxations of a search, in our DFT code, 96 runs (152 to 153 atoms): 7 to 55 s each on one H200.", "relaxations with a learned potential, and not DFT, 2 runs (152 atoms): 54 to 59 s each on one shared H100.", "anneals by molecular dynamics, and relaxations with a learned potential, and not DFT, 2 runs (152 atoms): 349 to 364 s each on one shared H100.", "r²SCAN single points at the search's sites, with the search for lower states, in our DFT code, 6 runs (152 atoms): 45 to 91 s each on one H200.", "r²SCAN relaxation and single point, in our DFT code, 12 runs (152 to 153 atoms): 11 to 20 s each on one H200.", "single points in HSE06, DD-PBE0, HISS, with the search for lower states, in our DFT code, 22 runs (152 to 153 atoms): 33 to 56 s each on one H200.", "HSE06 relaxation and single point, in our DFT code, 12 runs (152 to 153 atoms): 18 to 27 s each on one H200.", "single points in r²SCAN, HSE06, DD-PBE0, HISS, with the search for lower states, in our DFT code (153 atoms): 109 s on one H200.", "single points in HSE06, with the search for lower states, in our DFT code (153 atoms): 31 s on one H200.", "the whole cell's rough r²SCAN force constants, by finite differences, in our DFT code, 18 runs (152 atoms): 95 to 134 s each on one H200.", "r²SCAN saddle search and single point, in our DFT code, 10 runs (152 atoms): 15 to 22 s each on one H200.", "HSE06 saddle search and single point, in our DFT code, 10 runs (152 atoms): 23 to 48 s each on one H200.", "the molecule O₂ in each method, in our DFT code (2 atoms): 72 s on one H200."]}